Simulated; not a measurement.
{"material": "amorphous Sn₅₉In₄₁ oxide", "family": "amorphous oxide semiconductors", "design": {"base": "Sn", "second": "In", "second_percent": 41, "third": null, "third_percent": 0, "fourth": null, "fourth_percent": 0}, "nominal_atomic_percent": {"In": 14.67, "O": 64.22, "Sn": 21.11}, "method": "One cell of this glass, which learned potentials quenched from the melt and DFT then relaxed. One cell's values scatter about the glass's. Springs kept the hot anions from pairing. So fast a quench leaves more disorder than a real glass has, and the composition may really crystallise or unmix. VASP then calculated the cells in r²SCAN+rVV10 at one k-point, without spin. A cell counts as relaxed if no force is over 0.15 eV/Å. A learned potential proposes how the ions follow a strain or a field, and directions in which it slides are pinned. That can leave one cell's modulus a fifth too high. The moduli are Voigt's averages, an upper bound. Neighbours are counted within 1.32 times the cation's usual distance to its three nearest anions, and their means are over the cations. The mean bond length averages each kind of bond's median. The formation energy is from the elements' crystals and molecules, whose runs had their own cutoff and k-meshes, with no correction. The electrons' responses are plain r²SCAN's. The spectrum is of independent electrons on a finer mesh, with the empty bands raised by HSE06's shift. Tauc's line is fitted where α is 30,000 to 200,000 per cm, and no gap is given where it ends well below the cells' lowest transitions. The index is at 633 nm, from ε∞ in a finite field, with that spectrum's dispersion.", "check_against_measurements": {"summary": "Against measurements on dense films and bulk glasses of oxides and oxynitrides, this method's mean error, and its root-mean-square error in a change, were: density 1% low and 5% (45 cases); Young's modulus 18% low and 21% (29 cases); index 1% high and 3% (34 cases); dielectric constant κ 3% low and 37% (76 cases); Tauc gap 13% low and 23% (31 cases, and 1 with no value). Over amorphous materials of all sorts, they were 1% high and 2% for 50 bond lengths, and 1% high and 13% for 53 coordination numbers. No formation energy or thermal conductivity was compared.", "properties": {"density": {"bar": "met", "least_change_taken_as_resolved": "12%"}, "Young's modulus": {"bar": "missed, with an error in a change of 21% (23% among films), against a bar of 11% and 64% for predicting no change", "least_change_taken_as_resolved": "26%"}, "refractive index": {"bar": "missed, with an error in a change of 4.1% among films, against a bar of 3.5% and 19% for predicting no change", "least_change_taken_as_resolved": "7%"}, "dielectric constant κ": {"bar": "missed, with an error in a change of 37% (45% among films), against a bar of 15% and 90% for predicting no change", "least_change_taken_as_resolved": "57%"}, "mean bond length": {"bar": "missed, with an error in a change of 2.7% among films, against a bar of 2% and 22% for predicting no change", "least_change_taken_as_resolved": "4%"}, "mean coordination number": {"bar": "missed, with an error in a change of 13% (15% among films), against a bar of 10% and 69% for predicting no change", "least_change_taken_as_resolved": "17%"}}}, "atoms_in_the_cell": {"In": 14, "O": 63, "Sn": 21}, "density_g_per_cm3": 6.609, "youngs_modulus_gpa": 113.988, "mean_coordination": 5.8, "mean_bond_length_angstrom": 2.109, "formation_energy_ev_per_atom": -1.772, "bulk_modulus_gpa": 111.591, "shear_modulus_gpa": 42.861, "failures": [], "structure_from_the_learned_potential": {"cubic_cell_side_angstrom": 10.881, "positions_angstrom": {"In": [[3.217, 4.407, 0.916], [9.08, 4.912, 10.241], [5.981, 2.198, 4.094], [1.863, 5.229, 8.212], [4.904, 4.595, 6.133], [8.108, 2.098, 1.431], [7.724, 8.352, 5.07], [8.318, 1.592, 8.832], [10.644, 10.511, 8.028], [9.042, 7.296, 1.667], [1.739, 7.261, 3.536], [4.172, 7.23, 9.583], [8.95, 1.471, 5.324], [10.698, 7.439, 6.877]], "O": [[10.741, 0.49, 4.6], [4.286, 2.919, 10.629], [4.064, 3.67, 7.878], [1.875, 1.342, 5.831], [5.121, 5.468, 10.092], [8.947, 3.652, 8.659], [4.818, 5.099, 2.07], [8.2, 10.465, 4.499], [3.298, 9.133, 5.4], [1.384, 3.295, 0.739], [9.291, 3.691, 5.618], [0.837, 7.083, 8.692], [9.628, 1.203, 7.294], [10.614, 5.953, 0.543], [1.697, 0.509, 8.603], [9.048, 8.655, 6.688], [4.028, 0.735, 7.728], [7.265, 6.004, 2.676], [3.686, 6.307, 7.642], [4.001, 8.888, 8.188], [3.53, 8.043, 2.949], [2.743, 0.192, 3.656], [9.344, 9.341, 9.252], [2.716, 8.62, 10.459], [8.213, 2.668, 3.472], [6.307, 8.003, 6.711], [6.204, 4.275, 4.497], [9.545, 3.552, 0.983], [9.193, 8.114, 3.508], [10.015, 5.237, 3.449], [1.565, 3.148, 8.83], [1.0, 6.511, 5.274], [4.104, 2.773, 5.208], [1.82, 5.629, 2.24], [5.332, 0.244, 4.974], [6.103, 1.887, 2.023], [4.367, 6.342, 5.042], [10.675, 8.616, 0.787], [2.479, 5.856, 10.321], [5.947, 8.426, 3.955], [3.482, 2.544, 2.309], [10.56, 5.337, 7.125], [0.886, 9.322, 6.792], [5.059, 10.762, 10.366], [7.997, 6.471, 0.141], [0.952, 3.358, 3.757], [1.93, 4.032, 6.386], [7.944, 9.174, 1.144], [9.747, 0.377, 1.873], [8.193, 6.127, 5.482], [8.57, 6.574, 8.449], [7.005, 1.986, 5.968], [7.907, 0.752, 10.713], [6.313, 1.956, 8.583], [6.215, 8.258, 9.67], [7.227, 10.439, 7.853], [4.986, 10.347, 1.946], [6.48, 4.69, 7.576], [7.061, 3.845, 10.809], [2.663, 0.631, 0.144], [10.432, 0.841, 10.017], [0.79, 9.09, 3.738], [5.474, 7.465, 1.193]], "Sn": [[6.061, 9.286, 0.525], [8.453, 4.997, 7.187], [9.834, 10.021, 3.427], [1.543, 10.306, 5.183], [4.399, 9.798, 3.771], [1.074, 7.372, 10.641], [4.474, 1.298, 0.987], [5.619, 3.684, 9.22], [6.361, 5.577, 0.794], [9.4, 10.238, 0.177], [2.705, 2.284, 7.351], [7.673, 8.449, 8.254], [5.885, 0.678, 6.966], [4.323, 7.823, 6.506], [8.109, 4.678, 4.05], [2.586, 2.196, 4.04], [0.293, 4.586, 5.312], [0.214, 4.381, 1.966], [3.312, 10.352, 9.34], [5.127, 6.762, 3.179], [1.238, 1.827, 10.279]]}}, "structure_relaxed_by_dft": {"cubic_cell_side_angstrom": 10.868, "positions_angstrom": {"In": [[3.211, 4.398, 0.917], [9.084, 4.904, 10.224], [5.968, 2.188, 4.091], [1.864, 5.222, 8.204], [4.881, 4.591, 6.124], [8.095, 2.1, 1.425], [7.716, 8.351, 5.059], [8.311, 1.583, 8.835], [10.621, 10.482, 8.004], [9.045, 7.271, 1.683], [1.738, 7.253, 3.527], [4.177, 7.228, 9.574], [8.941, 1.478, 5.314], [10.68, 7.428, 6.869]], "O": [[10.731, 0.499, 4.598], [4.281, 2.915, 10.615], [4.051, 3.669, 7.875], [1.869, 1.336, 5.829], [5.134, 5.469, 10.068], [8.936, 3.638, 8.648], [4.813, 5.094, 2.055], [8.182, 10.461, 4.485], [3.288, 9.114, 5.388], [1.384, 3.28, 0.741], [9.281, 3.685, 5.609], [0.84, 7.088, 8.681], [9.608, 1.192, 7.28], [10.622, 5.945, 0.543], [1.682, 0.493, 8.598], [9.041, 8.657, 6.679], [4.018, 0.746, 7.731], [7.255, 6.004, 2.677], [3.683, 6.294, 7.63], [3.992, 8.886, 8.168], [3.526, 8.031, 2.933], [2.741, 0.193, 3.643], [9.333, 9.32, 9.247], [2.71, 8.624, 10.445], [8.203, 2.671, 3.463], [6.297, 8.002, 6.694], [6.183, 4.273, 4.489], [9.546, 3.537, 0.972], [9.194, 8.102, 3.52], [9.993, 5.236, 3.433], [1.55, 3.144, 8.815], [0.986, 6.502, 5.261], [4.093, 2.763, 5.209], [1.827, 5.607, 2.251], [5.315, 0.235, 4.98], [6.095, 1.884, 2.02], [4.347, 6.336, 5.026], [10.671, 8.612, 0.785], [2.487, 5.855, 10.31], [5.944, 8.415, 3.94], [3.482, 2.545, 2.315], [10.548, 5.325, 7.131], [0.888, 9.301, 6.77], [5.054, 10.749, 10.348], [8.008, 6.459, 0.143], [0.942, 3.349, 3.754], [1.934, 4.032, 6.367], [7.943, 9.144, 1.15], [9.744, 0.377, 1.873], [8.18, 6.121, 5.477], [8.555, 6.57, 8.435], [6.993, 1.989, 5.963], [7.878, 0.726, 10.715], [6.306, 1.951, 8.58], [6.21, 8.25, 9.658], [7.212, 10.425, 7.863], [4.985, 10.338, 1.944], [6.468, 4.676, 7.559], [7.06, 3.835, 10.805], [2.658, 0.639, 0.15], [10.397, 0.849, 10.011], [0.793, 9.081, 3.722], [5.466, 7.464, 1.183]], "Sn": [[6.065, 9.287, 0.524], [8.438, 4.987, 7.181], [9.825, 10.011, 3.425], [1.542, 10.293, 5.17], [4.394, 9.781, 3.762], [1.079, 7.37, 10.628], [4.464, 1.298, 0.989], [5.614, 3.679, 9.21], [6.362, 5.578, 0.786], [9.391, 10.219, 0.184], [2.7, 2.284, 7.34], [7.662, 8.438, 8.244], [5.876, 0.678, 6.963], [4.317, 7.814, 6.496], [8.09, 4.672, 4.045], [2.577, 2.191, 4.038], [0.287, 4.582, 5.308], [0.216, 4.368, 1.966], [3.309, 10.344, 9.332], [5.121, 6.751, 3.17], [1.226, 1.82, 10.265]]}}, "run_times": ["melt and quench on the learned potential PET-MAD-S 1.6, 4 runs (98 atoms): 6,487 to 17,999 s each on 4 vCPUs (AMD EPYC).", "r²SCAN+rVV10 relaxation in VASP, 6 runs (98 to 103 atoms): 447 to 5,241 s each on 16 vCPUs (AMD EPYC, Intel Xeon).", "r²SCAN response to a field in VASP, 4 runs (98 to 103 atoms): 2,115 to 4,206 s each on 16 vCPUs (AMD EPYC).", "r²SCAN+rVV10 force constants in VASP, 4 runs (98 to 103 atoms): 795 to 1,812 s each on 16 vCPUs (AMD EPYC, Intel Xeon).", "r²SCAN+rVV10 elastic constants in VASP, 6 runs (98 to 103 atoms): 1,400 to 2,869 s each on 16 vCPUs (AMD EPYC, Intel Xeon).", "HSE06 levels in VASP, 4 runs (98 to 103 atoms): 248 to 656 s each on 16 vCPUs (AMD EPYC, Intel Xeon).", "r²SCAN optical spectrum in VASP, 4 runs (98 to 103 atoms): 1,188 to 2,258 s each on 16 vCPUs (AMD EPYC, Intel Xeon).", "melt and quench on the learned potential PET-MAD-S 1.6, 2 runs (103 atoms): 4,149 to 4,386 s each on 16 vCPUs (AMD EPYC, Intel Xeon)."]}